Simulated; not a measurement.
{"formula": "Zr6CO", "space_group": "P-31c", "property": "Bader charges", "method": {"name": "r²SCAN, with Bader's analysis of the density", "program": "our DFT code", "known_error": "In our tests on over 100 crystals, our DFT code's and VASP's mean charges of an element differed by 0.01 e in the median, and by about 0.3 e at most, in perchlorates, where our DFT code's match a calculation with all the electrons."}, "notes": ["A Bader charge is not an oxidation state: in a salt it's usually smaller, and in an alloy it also counts how the atoms share the space.", "Our own script averages the atoms' charges, and gives any maximum of the density on a bond between two like atoms of a non-metal or metalloid to those atoms.", "Electrons between the atoms, as in an electride, count as an atom's unless the density has a maximum there."], "structure": {"cell": {"a": 5.696, "c": 10.587}, "sites": [["Zr", "12i", 0.0146, 0.3362, 0.1242], ["C", "2c", "1/3", "2/3", 0.25], ["O", "2b", 0, 0, 0]], "relaxed_in": "r²SCAN", "starting_structure": "a calculated one from the Alexandria database"}, "values": {"mean_charges_e": {"Zr": 0.64, "C": -2.34, "O": -1.52}, "mean_basin_volumes_Å3": {"Zr": 20.6, "C": 14.7, "O": 10.7}}, "ground_state": {"method": "r²SCAN", "program": "our DFT code", "energy_above_hull_meV_per_atom": 40, "magnetic_order": "none"}, "run_times": {"this_property": ["Our DFT code, r²SCAN single point with Bader charges (16 atoms, 405 k-points): 19 s on 16 vCPUs (AMD EPYC)."]}}